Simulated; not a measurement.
{"material": "amorphous Nd₁O₀.₉₁N₀.₃₉ on 4H-SiC", "family": "amorphous insulators on GaN and silicon carbide", "design": {"channel": "4H-SiC", "host": "Nd", "guest": null, "share": 0.4, "nitrogen": 0.3}, "what": "one periodic stack of amorphous Nd₁O₀.₉₁N₀.₃₉ and 4H-SiC(0001), with two interfaces", "formula": "Nd38C120H24N18O42Si120", "method": "Quenched from the melt with the learned potential PET-MAD, and partly relaxed in r²SCAN (our DFT code) with the channel's inner planes held. The barriers use this stack's line-up, HSE06 edges for the channel, and dielectric-dependent PBE0 edges for the vibrating glass. The channel is two mirrored halves, whose backs are capped with hydrogen and face each other across a gap.", "check_against_measurements": {"summary": "Barriers for holes were compared with 18 photoemission values from three groups, mostly of simple oxides on GaN. A change of insulator within one group's values was 0.63 eV off, against 1.03 eV for predicting no change, but among the metal oxides alone it was hardly better than predicting no change. Barriers for electrons failed the same check (1.6 eV off, no better than no change), and oxynitrides, the interface's own dipole and the other properties are unchecked.", "properties": {"barrier for holes": {"bar": "missed, with an error in a change of 0.63 eV, where 0.5 was allowed and predicting no change gives 1.03", "least_change_taken_as_resolved": "0.65 eV"}}, "failed": {"barrier for electrons": "an error in a change of 1.63 eV, against a bar of 0.50 and 1.60 for predicting no change"}}, "known_limit": "Against 12 measured cases on GaN and SiC, ten of this method's conduction edges were within about 0.8 eV, as often high as low. MgO's was about 3 eV too low, and that of an oxide of Al and Ti 1.5 eV too high. So a change in the barrier for electrons between insulators was no better than predicting none. Where our DFT code holds a lanthanide's 4f shell in the core, it uses pslibrary's PAW files with an added f projector. That projector was set by agreement with VASP, so a repeat in VASP isn't wholly independent.", "caveats": ["The learned potential treated Nd as La. DFT has Nd with its 4f shell in the core, so the edges leave out any 4f levels.", "By our own rule, a cell is partly crystallised if its cations' strongest Bragg peak is over half a perfect crystal's. Glassy ones have 0.15 to 0.4 of it, and some lie between.", "The hybrid's gaps of these glasses can miss those of real films by about 2 eV either way. Silica's is 9.9 eV against a measured 8.9 (Afanas'ev and Stesmans, 2000), and MgO's barriers on GaN are 2.3 eV for holes and 0.1 for electrons, against a measured 1.2 and 2.8 (Supardan and colleagues, 2019)."], "quench_ps": 13.8, "partly_crystallised": false, "strongest_bragg_peak_of_the_cations": 0.27, "barriers_ev": {"electrons": -0.54, "holes": 0.219}, "r2scan_gap_at_one_k_point_ev": 1.556, "largest_force_left_ev_angstrom": 0.509, "structure_from_learned_potential": {"lattice_angstrom": [[9.228, 5.328, 0.0], [-9.228, 5.328, 0.0], [0.0, 0.0, 48.901]], "sites_fractional": [["Si", 0.9945, 0.5083, 0.5599], ["Si", 0.1666, 0.8322, 0.5557], ["Si", 0.0092, 0.004, 0.5597], ["Si", 0.1724, 0.3331, 0.5605], ["Si", 0.3266, 0.6689, 0.5633], ["Si", 0.3349, 0.164, 0.5609], ["Si", 0.5012, 0.5011, 0.5635], ["Si", 0.6632, 0.8338, 0.5611], ["Si", 0.505, 0.003, 0.5601], ["Si", 0.6671, 0.3338, 0.5613], ["Si", 0.8337, 0.6732, 0.5608], ["Si", 0.8386, 0.1693, 0.5616], ["C", 0.1646, 0.6656, 0.5462], ["C", 0.3361, 0.0002, 0.5469], ["C", 0.1719, 0.1686, 0.5467], ["C", 0.3364, 0.5043, 0.5492], ["C", 0.4973, 0.833, 0.5481], ["C", 0.4999, 0.3339, 0.5488], ["C", 0.6647, 0.6677, 0.5483], ["C", 0.836, 0.0006, 0.5485], ["C", 0.6714, 0.1695, 0.5478], ["C", 0.8278, 0.5029, 0.5471], ["C", 0.0006, 0.8344, 0.5465], ["C", 0.0034, 0.3386, 0.5488], ["Si", 0.1667, 0.6661, 0.5083], ["Si", 0.3338, 1.0, 0.5084], ["Si", 0.1678, 0.1674, 0.5087], ["Si", 0.3345, 0.5013, 0.51], ["Si", 0.4993, 0.8327, 0.5094], ["Si", 0.4999, 0.334, 0.5097], ["Si", 0.6655, 0.6662, 0.5095], ["Si", 0.8335, 0.0001, 0.5095], ["Si", 0.6678, 0.1673, 0.5092], ["Si", 0.8318, 0.5003, 0.5089], ["Si", 0.9996, 0.833, 0.5082], ["Si", 0.0006, 0.3343, 0.5096], ["C", 0.1667, 0.5, 0.4961], ["C", 0.3333, 0.8333, 0.4961], ["C", 0.1667, 1.0, 0.4961], ["C", 0.3333, 0.3333, 0.4961], ["C", 0.5, 0.6667, 0.4961], ["C", 0.5, 0.1667, 0.4961], ["C", 0.6667, 0.5, 0.4961], ["C", 0.8333, 0.8333, 0.4961], ["C", 0.6667, 1.0, 0.4961], ["C", 0.8333, 0.3333, 0.4961], ["C", 0.0, 0.6667, 0.4961], ["C", 0.0, 0.1667, 0.4961], ["Si", 0.1667, 0.5, 0.4574], ["Si", 0.3333, 0.8333, 0.4574], ["Si", 0.1667, 1.0, 0.4574], ["Si", 0.3333, 0.3333, 0.4574], ["Si", 0.5, 0.6667, 0.4574], ["Si", 0.5, 0.1667, 0.4574], ["Si", 0.6667, 0.5, 0.4574], ["Si", 0.8333, 0.8333, 0.4574], ["Si", 0.6667, 1.0, 0.4574], ["Si", 0.8333, 0.3333, 0.4574], ["Si", 0.0, 0.6667, 0.4574], ["Si", 0.0, 0.1667, 0.4574], ["C", 0.1667, 0.6667, 0.4445], ["C", 0.3333, 0.0, 0.4445], ["C", 0.1667, 0.1667, 0.4445], ["C", 0.3333, 0.5, 0.4445], ["C", 0.5, 0.8333, 0.4445], ["C", 0.5, 0.3333, 0.4445], ["C", 0.6667, 0.6667, 0.4445], ["C", 0.8333, 0.0, 0.4445], ["C", 0.6667, 0.1667, 0.4445], ["C", 0.8333, 0.5, 0.4445], ["C", 0.0, 0.8333, 0.4445], ["C", 0.0, 0.3333, 0.4445], ["Si", 0.1667, 0.6667, 0.4059], ["Si", 0.3333, 0.0, 0.4059], ["Si", 0.1667, 0.1667, 0.4059], ["Si", 0.3333, 0.5, 0.4059], ["Si", 0.5, 0.8333, 0.4059], ["Si", 0.5, 0.3333, 0.4059], ["Si", 0.6667, 0.6667, 0.4059], ["Si", 0.8333, 0.0, 0.4059], ["Si", 0.6667, 0.1667, 0.4059], ["Si", 0.8333, 0.5, 0.4059], ["Si", 0.0, 0.8333, 0.4059], ["Si", 0.0, 0.3333, 0.4059], ["C", 1.0, 0.5, 0.3932], ["C", 0.1667, 0.8333, 0.3932], ["C", 0.0, 0.0, 0.3932], ["C", 0.1667, 0.3333, 0.3932], ["C", 0.3333, 0.6667, 0.3932], ["C", 0.3333, 0.1667, 0.3932], ["C", 0.5, 0.5, 0.3932], ["C", 0.6667, 0.8333, 0.3932], ["C", 0.5, 1.0, 0.3932], ["C", 0.6667, 0.3333, 0.3932], ["C", 0.8333, 0.6667, 0.3932], ["C", 0.8333, 0.1667, 0.3932], ["Si", 1.0, 0.5, 0.3544], ["Si", 0.1667, 0.8333, 0.3544], ["Si", 0.0, 0.0, 0.3544], ["Si", 0.1667, 0.3333, 0.3544], ["Si", 0.3333, 0.6667, 0.3544], ["Si", 0.3333, 0.1667, 0.3544], ["Si", 0.5, 0.5, 0.3544], ["Si", 0.6667, 0.8333, 0.3544], ["Si", 0.5, 1.0, 0.3544], ["Si", 0.6667, 0.3333, 0.3544], ["Si", 0.8333, 0.6667, 0.3544], ["Si", 0.8333, 0.1667, 0.3544], ["C", 0.1667, 0.6667, 0.3415], ["C", 0.3333, 0.0, 0.3415], ["C", 0.1667, 0.1667, 0.3415], ["C", 0.3333, 0.5, 0.3415], ["C", 0.5, 0.8333, 0.3415], ["C", 0.5, 0.3333, 0.3415], ["C", 0.6667, 0.6667, 0.3415], ["C", 0.8333, 0.0, 0.3415], ["C", 0.6667, 0.1667, 0.3415], ["C", 0.8333, 0.5, 0.3415], ["C", 0.0, 0.8333, 0.3415], ["C", 0.0, 0.3333, 0.3415], ["H", 0.1667, 0.6667, 0.3197], ["H", 0.3333, 0.0, 0.3197], ["H", 0.1667, 0.1667, 0.3197], ["H", 0.3333, 0.5, 0.3197], ["H", 0.5, 0.8333, 0.3197], ["H", 0.5, 0.3333, 0.3197], ["H", 0.6667, 0.6667, 0.3197], ["H", 0.8333, 0.0, 0.3197], ["H", 0.6667, 0.1667, 0.3197], ["H", 0.8333, 0.5, 0.3197], ["H", 0.0, 0.8333, 0.3197], ["H", 0.0, 0.3333, 0.3197], ["Si", 0.001, 0.5062, 0.9979], ["Si", 0.1797, 0.8376, 0.9982], ["Si", 0.9924, 0.9879, 0.9981], ["Si", 0.1697, 0.3452, 0.9981], ["Si", 0.3579, 0.6699, 0.0036], ["Si", 0.333, 0.1731, 0.997], ["Si", 0.501, 0.5239, 0.0022], ["Si", 0.6463, 0.8126, 0.0029], ["Si", 0.5058, 0.0006, 0.9984], ["Si", 0.6676, 0.3321, 0.9968], ["Si", 0.8251, 0.6605, 0.0006], ["Si", 0.8346, 0.1656, 0.9977], ["C", 0.1782, 0.6691, 0.0108], ["C", 0.3389, 0.0081, 0.0112], ["C", 0.161, 0.1656, 0.0098], ["C", 0.3303, 0.4964, 0.0161], ["C", 0.5021, 0.8413, 0.0163], ["C", 0.5009, 0.3431, 0.0093], ["C", 0.6714, 0.6677, 0.0167], ["C", 0.8257, 0.9913, 0.0103], ["C", 0.6693, 0.1682, 0.0115], ["C", 0.8321, 0.4983, 0.0123], ["C", 0.003, 0.8278, 0.0111], ["C", 0.9988, 0.3352, 0.0113], ["Si", 0.1688, 0.667, 0.0509], ["Si", 0.3344, 0.0018, 0.0506], ["Si", 0.1655, 0.1663, 0.0501], ["Si", 0.3322, 0.4987, 0.0532], ["Si", 0.5003, 0.8353, 0.0533], ["Si", 0.5002, 0.3353, 0.0503], ["Si", 0.6676, 0.6666, 0.0536], ["Si", 0.8317, 0.9986, 0.0507], ["Si", 0.6676, 0.1674, 0.0506], ["Si", 0.8328, 0.4988, 0.0509], ["Si", 0.0011, 0.8325, 0.0508], ["Si", 0.9993, 0.3336, 0.0505], ["C", 0.1667, 0.5, 0.0642], ["C", 0.3333, 0.8333, 0.0642], ["C", 0.1667, 1.0, 0.0642], ["C", 0.3333, 0.3333, 0.0642], ["C", 0.5, 0.6667, 0.0642], ["C", 0.5, 0.1667, 0.0642], ["C", 0.6667, 0.5, 0.0642], ["C", 0.8333, 0.8333, 0.0642], ["C", 0.6667, 1.0, 0.0642], ["C", 0.8333, 0.3333, 0.0642], ["C", 0.0, 0.6667, 0.0642], ["C", 0.0, 0.1667, 0.0642], ["Si", 0.1667, 0.5, 0.103], ["Si", 0.3333, 0.8333, 0.103], ["Si", 0.1667, 1.0, 0.103], ["Si", 0.3333, 0.3333, 0.103], ["Si", 0.5, 0.6667, 0.103], ["Si", 0.5, 0.1667, 0.103], ["Si", 0.6667, 0.5, 0.103], ["Si", 0.8333, 0.8333, 0.103], ["Si", 0.6667, 1.0, 0.103], ["Si", 0.8333, 0.3333, 0.103], ["Si", 0.0, 0.6667, 0.103], ["Si", 0.0, 0.1667, 0.103], ["C", 0.1667, 0.6667, 0.1159], ["C", 0.3333, 0.0, 0.1159], ["C", 0.1667, 0.1667, 0.1159], ["C", 0.3333, 0.5, 0.1159], ["C", 0.5, 0.8333, 0.1159], ["C", 0.5, 0.3333, 0.1159], ["C", 0.6667, 0.6667, 0.1159], ["C", 0.8333, 0.0, 0.1159], ["C", 0.6667, 0.1667, 0.1159], ["C", 0.8333, 0.5, 0.1159], ["C", 0.0, 0.8333, 0.1159], ["C", 0.0, 0.3333, 0.1159], ["Si", 0.1667, 0.6667, 0.1545], ["Si", 0.3333, 0.0, 0.1545], ["Si", 0.1667, 0.1667, 0.1545], ["Si", 0.3333, 0.5, 0.1545], ["Si", 0.5, 0.8333, 0.1545], ["Si", 0.5, 0.3333, 0.1545], ["Si", 0.6667, 0.6667, 0.1545], ["Si", 0.8333, 0.0, 0.1545], ["Si", 0.6667, 0.1667, 0.1545], ["Si", 0.8333, 0.5, 0.1545], ["Si", 0.0, 0.8333, 0.1545], ["Si", 0.0, 0.3333, 0.1545], ["C", 1.0, 0.5, 0.1672], ["C", 0.1667, 0.8333, 0.1672], ["C", 0.0, 0.0, 0.1672], ["C", 0.1667, 0.3333, 0.1672], ["C", 0.3333, 0.6667, 0.1672], ["C", 0.3333, 0.1667, 0.1672], ["C", 0.5, 0.5, 0.1672], ["C", 0.6667, 0.8333, 0.1672], ["C", 0.5, 1.0, 0.1672], ["C", 0.6667, 0.3333, 0.1672], ["C", 0.8333, 0.6667, 0.1672], ["C", 0.8333, 0.1667, 0.1672], ["Si", 1.0, 0.5, 0.206], ["Si", 0.1667, 0.8333, 0.206], ["Si", 0.0, 0.0, 0.206], ["Si", 0.1667, 0.3333, 0.206], ["Si", 0.3333, 0.6667, 0.206], ["Si", 0.3333, 0.1667, 0.206], ["Si", 0.5, 0.5, 0.206], ["Si", 0.6667, 0.8333, 0.206], ["Si", 0.5, 1.0, 0.206], ["Si", 0.6667, 0.3333, 0.206], ["Si", 0.8333, 0.6667, 0.206], ["Si", 0.8333, 0.1667, 0.206], ["C", 0.1667, 0.6667, 0.2189], ["C", 0.3333, 0.0, 0.2189], ["C", 0.1667, 0.1667, 0.2189], ["C", 0.3333, 0.5, 0.2189], ["C", 0.5, 0.8333, 0.2189], ["C", 0.5, 0.3333, 0.2189], ["C", 0.6667, 0.6667, 0.2189], ["C", 0.8333, 0.0, 0.2189], ["C", 0.6667, 0.1667, 0.2189], ["C", 0.8333, 0.5, 0.2189], ["C", 0.0, 0.8333, 0.2189], ["C", 0.0, 0.3333, 0.2189], ["H", 0.1667, 0.6667, 0.2407], ["H", 0.3333, 0.0, 0.2407], ["H", 0.1667, 0.1667, 0.2407], ["H", 0.3333, 0.5, 0.2407], ["H", 0.5, 0.8333, 0.2407], ["H", 0.5, 0.3333, 0.2407], ["H", 0.6667, 0.6667, 0.2407], ["H", 0.8333, 0.0, 0.2407], ["H", 0.6667, 0.1667, 0.2407], ["H", 0.8333, 0.5, 0.2407], ["H", 0.0, 0.8333, 0.2407], ["H", 0.0, 0.3333, 0.2407], ["Nd", 0.0122, 0.9977, 0.8762], ["O", 0.8433, 0.9862, 0.8413], ["O", 0.8092, 0.2882, 0.8588], ["O", 0.1476, 0.2098, 0.84], ["Nd", 0.6735, 0.7384, 0.828], ["O", 0.8027, 0.543, 0.9163], ["Nd", 0.3924, 0.0324, 0.9326], ["N", 0.9538, 0.3986, 0.7212], ["O", 0.7812, 0.6511, 0.968], ["Nd", 0.7966, 0.7672, 0.744], ["N", 0.1964, 0.3881, 0.9641], ["Nd", 0.2943, 0.9131, 0.6175], ["O", 0.5075, 0.4984, 0.5975], ["O", 0.8471, 0.1704, 0.5951], ["N", 0.1225, 0.5472, 0.9047], ["O", 0.1826, 0.241, 0.8959], ["Nd", 0.0045, 0.3014, 0.6819], ["Nd", 0.8563, 0.9205, 0.6217], ["O", 0.8576, 0.0538, 0.9027], ["Nd", 0.4359, 0.1031, 0.6845], ["O", 0.9147, 0.7501, 0.8544], ["O", 0.6941, 0.7157, 0.6511], ["O", 0.0124, 0.7999, 0.7255], ["O", 0.8716, 0.5195, 0.7874], ["Nd", 0.7699, 0.4876, 0.8701], ["Nd", 0.3386, 0.0765, 0.7621], ["O", 0.6099, 0.7635, 0.7167], ["O", 0.8551, 0.0958, 0.6522], ["Nd", 0.0692, 0.3636, 0.874], ["Nd", 0.1167, 0.1768, 0.9406], ["Nd", 0.084, 0.4348, 0.6184], ["N", 0.6856, 0.5314, 0.7301], ["N", 0.5067, 0.6719, 0.9767], ["O", 0.5149, 0.6296, 0.7865], ["N", 0.5508, 0.3449, 0.6614], ["O", 0.6552, 0.8342, 0.5946], ["Nd", 0.0258, 0.0649, 0.8035], ["Nd", 0.3252, 0.2823, 0.6299], ["O", 0.5077, 0.0128, 0.5932], ["Nd", 0.2806, 0.4825, 0.8104], ["O", 0.8388, 0.6979, 0.5938], ["Nd", 0.6746, 0.95, 0.6845], ["Nd", 0.6204, 0.4576, 0.7845], ["O", 0.1813, 0.3205, 0.5935], ["O", 0.3326, 0.5145, 0.8608], ["Nd", 0.8915, 0.3427, 0.8112], ["Nd", 0.1343, 0.315, 0.7457], ["O", 0.8834, 0.4002, 0.6518], ["Nd", 0.7123, 0.1509, 0.7466], ["Nd", 0.5003, 0.5121, 0.6967], ["N", 0.4856, 0.9335, 0.6506], ["Nd", 0.7705, 0.4212, 0.6943], ["N", 0.2623, 0.448, 0.6513], ["Nd", 0.5793, 0.4489, 0.9409], ["Nd", 0.4179, 0.7076, 0.7509], ["Nd", 0.6806, 0.0323, 0.8688], ["Nd", 0.6675, 0.9244, 0.9406], ["Nd", 0.0251, 0.7225, 0.8161], ["O", 0.3206, 0.4975, 0.7218], ["O", 0.3315, 0.1803, 0.9628], ["O", 0.4625, 0.9514, 0.7458], ["O", 0.0337, 0.004, 0.5923], ["N", 0.6036, 0.4763, 0.8348], ["O", 0.59, 0.2346, 0.7733], ["O", 0.1403, 0.9495, 0.9105], ["N", 0.302, 0.6742, 0.5976], ["N", 0.5137, 0.9721, 0.9643], ["Nd", 0.4633, 0.6847, 0.6301], ["O", 0.8441, 0.7855, 0.7924], ["O", 0.6706, 0.3327, 0.5948], ["Nd", 0.8608, 0.3559, 0.9353], ["O", 0.9757, 0.9615, 0.9646], ["O", 0.9133, 0.1823, 0.7786], ["O", 0.2279, 0.0337, 0.6527], ["O", 0.5355, 0.3257, 0.8979], ["Nd", 0.3216, 0.7212, 0.8724], ["Nd", 0.023, 0.5962, 0.7477], ["N", 0.6744, 0.1643, 0.6989], ["N", 0.4983, 0.9048, 0.9049], ["O", 0.9825, 0.5328, 0.5922], ["O", 0.8451, 0.1596, 0.9637], ["N", 0.2871, 0.1407, 0.7183], ["N", 0.6634, 0.3232, 0.9617], ["O", 0.2471, 0.2681, 0.7819], ["O", 0.9407, 0.092, 0.7105], ["Nd", 0.0828, 0.9919, 0.696], ["O", 0.1995, 0.8423, 0.9643], ["Nd", 0.7286, 0.5186, 0.6262], ["Nd", 0.984, 0.7497, 0.9392], ["Nd", 0.3849, 0.3284, 0.8641], ["N", 0.1872, 0.5421, 0.7705], ["O", 0.3353, 0.1416, 0.5939], ["O", 0.1643, 0.9414, 0.7955], ["Nd", 0.6829, 0.16, 0.6278], ["Nd", 0.2413, 0.6131, 0.9462], ["N", 0.0886, 0.5293, 0.8329], ["O", 0.519, 0.8271, 0.8435], ["N", 0.0048, 0.5338, 0.9634]]}, "structure_after_r2scan": {"lattice_angstrom": [[9.228, 5.328, 0.0], [-9.228, 5.328, 0.0], [0.0, 0.0, 48.901]], "sites_fractional": [["Si", 0.9932, 0.5082, 0.56], ["Si", 0.1655, 0.8323, 0.552], ["Si", 0.0074, 0.0045, 0.5608], ["Si", 0.1717, 0.3326, 0.5609], ["Si", 0.3272, 0.6705, 0.5635], ["Si", 0.3329, 0.1627, 0.5617], ["Si", 0.4999, 0.4995, 0.5635], ["Si", 0.6626, 0.8332, 0.5612], ["Si", 0.5069, 0.0034, 0.5603], ["Si", 0.6668, 0.3326, 0.5615], ["Si", 0.8322, 0.6717, 0.5615], ["Si", 0.8392, 0.1697, 0.5618], ["C", 0.1645, 0.6657, 0.5463], ["C", 0.3359, 0.9995, 0.5475], ["C", 0.1705, 0.1677, 0.5472], ["C", 0.3356, 0.5045, 0.5496], ["C", 0.4975, 0.8333, 0.5482], ["C", 0.4988, 0.3323, 0.5492], ["C", 0.6641, 0.6669, 0.5486], ["C", 0.835, 0.0002, 0.5488], ["C", 0.6715, 0.1694, 0.5479], ["C", 0.8271, 0.5023, 0.5474], ["C", 0.9995, 0.8346, 0.5471], ["C", 0.0035, 0.3392, 0.5491], ["Si", 0.1666, 0.6656, 0.5079], ["Si", 0.3343, 0.0003, 0.5081], ["Si", 0.1676, 0.1675, 0.509], ["Si", 0.3348, 0.5015, 0.5102], ["Si", 0.4995, 0.8326, 0.5095], ["Si", 0.4995, 0.3339, 0.5099], ["Si", 0.6652, 0.6656, 0.5097], ["Si", 0.8335, 0.0004, 0.5097], ["Si", 0.6683, 0.1672, 0.5093], ["Si", 0.8311, 0.4999, 0.5091], ["Si", 0.9988, 0.833, 0.5081], ["Si", 0.0004, 0.3342, 0.5098], ["C", 0.1667, 0.5, 0.4961], ["C", 0.3333, 0.8333, 0.4961], ["C", 0.1667, 1.0, 0.4961], ["C", 0.3333, 0.3333, 0.4961], ["C", 0.5, 0.6667, 0.4961], ["C", 0.5, 0.1667, 0.4961], ["C", 0.6667, 0.5, 0.4961], ["C", 0.8333, 0.8333, 0.4961], ["C", 0.6667, 1.0, 0.4961], ["C", 0.8333, 0.3333, 0.4961], ["C", 0.0, 0.6667, 0.4961], ["C", 0.0, 0.1667, 0.4961], ["Si", 0.1667, 0.5, 0.4574], ["Si", 0.3333, 0.8333, 0.4574], ["Si", 0.1667, 1.0, 0.4574], ["Si", 0.3333, 0.3333, 0.4574], ["Si", 0.5, 0.6667, 0.4574], ["Si", 0.5, 0.1667, 0.4574], ["Si", 0.6667, 0.5, 0.4574], ["Si", 0.8333, 0.8333, 0.4574], ["Si", 0.6667, 1.0, 0.4574], ["Si", 0.8333, 0.3333, 0.4574], ["Si", 0.0, 0.6667, 0.4574], ["Si", 0.0, 0.1667, 0.4574], ["C", 0.1667, 0.6667, 0.4445], ["C", 0.3333, 0.0, 0.4445], ["C", 0.1667, 0.1667, 0.4445], ["C", 0.3333, 0.5, 0.4445], ["C", 0.5, 0.8333, 0.4445], ["C", 0.5, 0.3333, 0.4445], ["C", 0.6667, 0.6667, 0.4445], ["C", 0.8333, 0.0, 0.4445], ["C", 0.6667, 0.1667, 0.4445], ["C", 0.8333, 0.5, 0.4445], ["C", 0.0, 0.8333, 0.4445], ["C", 0.0, 0.3333, 0.4445], ["Si", 0.1667, 0.6667, 0.4059], ["Si", 0.3333, 0.0, 0.4059], ["Si", 0.1667, 0.1667, 0.4059], ["Si", 0.3333, 0.5, 0.4059], ["Si", 0.5, 0.8333, 0.4059], ["Si", 0.5, 0.3333, 0.4059], ["Si", 0.6667, 0.6667, 0.4059], ["Si", 0.8333, 0.0, 0.4059], ["Si", 0.6667, 0.1667, 0.4059], ["Si", 0.8333, 0.5, 0.4059], ["Si", 0.0, 0.8333, 0.4059], ["Si", 0.0, 0.3333, 0.4059], ["C", 1.0, 0.5, 0.3932], ["C", 0.1667, 0.8333, 0.3932], ["C", 0.0, 0.0, 0.3932], ["C", 0.1667, 0.3333, 0.3932], ["C", 0.3333, 0.6667, 0.3932], ["C", 0.3333, 0.1667, 0.3932], ["C", 0.5, 0.5, 0.3932], ["C", 0.6667, 0.8333, 0.3932], ["C", 0.5, 1.0, 0.3932], ["C", 0.6667, 0.3333, 0.3932], ["C", 0.8333, 0.6667, 0.3932], ["C", 0.8333, 0.1667, 0.3932], ["Si", 1.0, 0.5, 0.3544], ["Si", 0.1667, 0.8333, 0.3544], ["Si", 0.0, 0.0, 0.3544], ["Si", 0.1667, 0.3333, 0.3544], ["Si", 0.3333, 0.6667, 0.3544], ["Si", 0.3333, 0.1667, 0.3544], ["Si", 0.5, 0.5, 0.3544], ["Si", 0.6667, 0.8333, 0.3544], ["Si", 0.5, 1.0, 0.3544], ["Si", 0.6667, 0.3333, 0.3544], ["Si", 0.8333, 0.6667, 0.3544], ["Si", 0.8333, 0.1667, 0.3544], ["C", 0.1667, 0.6667, 0.3415], ["C", 0.3333, 0.0, 0.3415], ["C", 0.1667, 0.1667, 0.3415], ["C", 0.3333, 0.5, 0.3415], ["C", 0.5, 0.8333, 0.3415], ["C", 0.5, 0.3333, 0.3415], ["C", 0.6667, 0.6667, 0.3415], ["C", 0.8333, 0.0, 0.3415], ["C", 0.6667, 0.1667, 0.3415], ["C", 0.8333, 0.5, 0.3415], ["C", 0.0, 0.8333, 0.3415], ["C", 0.0, 0.3333, 0.3415], ["H", 0.1667, 0.6667, 0.3197], ["H", 0.3333, 0.0, 0.3197], ["H", 0.1667, 0.1667, 0.3197], ["H", 0.3333, 0.5, 0.3197], ["H", 0.5, 0.8333, 0.3197], ["H", 0.5, 0.3333, 0.3197], ["H", 0.6667, 0.6667, 0.3197], ["H", 0.8333, 0.0, 0.3197], ["H", 0.6667, 0.1667, 0.3197], ["H", 0.8333, 0.5, 0.3197], ["H", 0.0, 0.8333, 0.3197], ["H", 0.0, 0.3333, 0.3197], ["Si", 0.9985, 0.5044, 0.9982], ["Si", 0.1763, 0.8355, 0.9986], ["Si", 0.9924, 0.9888, 0.9976], ["Si", 0.1681, 0.3417, 0.9975], ["Si", 0.3547, 0.6695, 0.0041], ["Si", 0.3307, 0.1706, 0.9969], ["Si", 0.4994, 0.5217, 0.0021], ["Si", 0.6459, 0.8123, 0.0028], ["Si", 0.5032, 0.9977, 0.999], ["Si", 0.6647, 0.3296, 0.9967], ["Si", 0.8242, 0.661, 0.0004], ["Si", 0.8323, 0.1641, 0.9974], ["C", 0.1752, 0.6678, 0.0112], ["C", 0.3366, 0.0058, 0.0113], ["C", 0.1607, 0.1648, 0.01], ["C", 0.3285, 0.4954, 0.0156], ["C", 0.5013, 0.8393, 0.0165], ["C", 0.4988, 0.3404, 0.0092], ["C", 0.6697, 0.6663, 0.0164], ["C", 0.8258, 0.9916, 0.0101], ["C", 0.6677, 0.1667, 0.0116], ["C", 0.8297, 0.4974, 0.0121], ["C", 0.0012, 0.8277, 0.0111], ["C", 0.9977, 0.3337, 0.011], ["Si", 0.1688, 0.6666, 0.051], ["Si", 0.3338, 0.0015, 0.0505], ["Si", 0.1653, 0.1661, 0.05], ["Si", 0.3317, 0.4982, 0.0529], ["Si", 0.5002, 0.835, 0.0534], ["Si", 0.4999, 0.3354, 0.0503], ["Si", 0.6676, 0.6664, 0.0534], ["Si", 0.8312, 0.9981, 0.0506], ["Si", 0.6673, 0.1672, 0.0505], ["Si", 0.8323, 0.4985, 0.0508], ["Si", 0.0007, 0.8324, 0.0506], ["Si", 0.999, 0.3331, 0.0503], ["C", 0.1667, 0.5, 0.0642], ["C", 0.3333, 0.8333, 0.0642], ["C", 0.1667, 1.0, 0.0642], ["C", 0.3333, 0.3333, 0.0642], ["C", 0.5, 0.6667, 0.0642], ["C", 0.5, 0.1667, 0.0642], ["C", 0.6667, 0.5, 0.0642], ["C", 0.8333, 0.8333, 0.0642], ["C", 0.6667, 1.0, 0.0642], ["C", 0.8333, 0.3333, 0.0642], ["C", 0.0, 0.6667, 0.0642], ["C", 0.0, 0.1667, 0.0642], ["Si", 0.1667, 0.5, 0.103], ["Si", 0.3333, 0.8333, 0.103], ["Si", 0.1667, 1.0, 0.103], ["Si", 0.3333, 0.3333, 0.103], ["Si", 0.5, 0.6667, 0.103], ["Si", 0.5, 0.1667, 0.103], ["Si", 0.6667, 0.5, 0.103], ["Si", 0.8333, 0.8333, 0.103], ["Si", 0.6667, 1.0, 0.103], ["Si", 0.8333, 0.3333, 0.103], ["Si", 0.0, 0.6667, 0.103], ["Si", 0.0, 0.1667, 0.103], ["C", 0.1667, 0.6667, 0.1159], ["C", 0.3333, 0.0, 0.1159], ["C", 0.1667, 0.1667, 0.1159], ["C", 0.3333, 0.5, 0.1159], ["C", 0.5, 0.8333, 0.1159], ["C", 0.5, 0.3333, 0.1159], ["C", 0.6667, 0.6667, 0.1159], ["C", 0.8333, 0.0, 0.1159], ["C", 0.6667, 0.1667, 0.1159], ["C", 0.8333, 0.5, 0.1159], ["C", 0.0, 0.8333, 0.1159], ["C", 0.0, 0.3333, 0.1159], ["Si", 0.1667, 0.6667, 0.1545], ["Si", 0.3333, 0.0, 0.1545], ["Si", 0.1667, 0.1667, 0.1545], ["Si", 0.3333, 0.5, 0.1545], ["Si", 0.5, 0.8333, 0.1545], ["Si", 0.5, 0.3333, 0.1545], ["Si", 0.6667, 0.6667, 0.1545], ["Si", 0.8333, 0.0, 0.1545], ["Si", 0.6667, 0.1667, 0.1545], ["Si", 0.8333, 0.5, 0.1545], ["Si", 0.0, 0.8333, 0.1545], ["Si", 0.0, 0.3333, 0.1545], ["C", 1.0, 0.5, 0.1672], ["C", 0.1667, 0.8333, 0.1672], ["C", 0.0, 0.0, 0.1672], ["C", 0.1667, 0.3333, 0.1672], ["C", 0.3333, 0.6667, 0.1672], ["C", 0.3333, 0.1667, 0.1672], ["C", 0.5, 0.5, 0.1672], ["C", 0.6667, 0.8333, 0.1672], ["C", 0.5, 1.0, 0.1672], ["C", 0.6667, 0.3333, 0.1672], ["C", 0.8333, 0.6667, 0.1672], ["C", 0.8333, 0.1667, 0.1672], ["Si", 1.0, 0.5, 0.206], ["Si", 0.1667, 0.8333, 0.206], ["Si", 0.0, 0.0, 0.206], ["Si", 0.1667, 0.3333, 0.206], ["Si", 0.3333, 0.6667, 0.206], ["Si", 0.3333, 0.1667, 0.206], ["Si", 0.5, 0.5, 0.206], ["Si", 0.6667, 0.8333, 0.206], ["Si", 0.5, 1.0, 0.206], ["Si", 0.6667, 0.3333, 0.206], ["Si", 0.8333, 0.6667, 0.206], ["Si", 0.8333, 0.1667, 0.206], ["C", 0.1667, 0.6667, 0.2189], ["C", 0.3333, 0.0, 0.2189], ["C", 0.1667, 0.1667, 0.2189], ["C", 0.3333, 0.5, 0.2189], ["C", 0.5, 0.8333, 0.2189], ["C", 0.5, 0.3333, 0.2189], ["C", 0.6667, 0.6667, 0.2189], ["C", 0.8333, 0.0, 0.2189], ["C", 0.6667, 0.1667, 0.2189], ["C", 0.8333, 0.5, 0.2189], ["C", 0.0, 0.8333, 0.2189], ["C", 0.0, 0.3333, 0.2189], ["H", 0.1667, 0.6667, 0.2407], ["H", 0.3333, 0.0, 0.2407], ["H", 0.1667, 0.1667, 0.2407], ["H", 0.3333, 0.5, 0.2407], ["H", 0.5, 0.8333, 0.2407], ["H", 0.5, 0.3333, 0.2407], ["H", 0.6667, 0.6667, 0.2407], ["H", 0.8333, 0.0, 0.2407], ["H", 0.6667, 0.1667, 0.2407], ["H", 0.8333, 0.5, 0.2407], ["H", 0.0, 0.8333, 0.2407], ["H", 0.0, 0.3333, 0.2407], ["Nd", 0.0035, 0.9908, 0.8756], ["O", 0.8443, 0.9946, 0.8397], ["O", 0.7906, 0.2827, 0.8611], ["O", 0.1573, 0.1373, 0.8424], ["Nd", 0.674, 0.7398, 0.8257], ["O", 0.8031, 0.5406, 0.9161], ["Nd", 0.3816, 0.0199, 0.9351], ["N", 0.9551, 0.4046, 0.7204], ["O", 0.7838, 0.6549, 0.9676], ["Nd", 0.781, 0.7446, 0.7427], ["N", 0.194, 0.3796, 0.9633], ["Nd", 0.3093, 0.9073, 0.6186], ["O", 0.5037, 0.4953, 0.598], ["O", 0.8514, 0.1745, 0.5954], ["N", 0.1305, 0.5602, 0.9048], ["O", 0.1488, 0.2388, 0.8936], ["Nd", 0.0086, 0.2984, 0.6807], ["Nd", 0.8442, 0.9091, 0.6218], ["O", 0.8324, 0.0225, 0.9023], ["Nd", 0.4412, 0.1092, 0.6821], ["O", 0.8851, 0.737, 0.8529], ["O", 0.6823, 0.702, 0.6492], ["O", 0.9902, 0.7833, 0.7238], ["O", 0.8427, 0.5087, 0.7862], ["Nd", 0.7431, 0.4833, 0.8698], ["Nd", 0.3432, 0.014, 0.7622], ["O", 0.6185, 0.7577, 0.7129], ["O", 0.8478, 0.0819, 0.6532], ["Nd", 0.0584, 0.3807, 0.8739], ["Nd", 0.1239, 0.17, 0.9387], ["Nd", 0.0816, 0.4347, 0.6172], ["N", 0.6729, 0.51, 0.7286], ["N", 0.5071, 0.6728, 0.9765], ["O", 0.5178, 0.6324, 0.7845], ["N", 0.5414, 0.345, 0.6605], ["O", 0.6508, 0.8312, 0.5949], ["Nd", 0.0305, 0.0696, 0.8036], ["Nd", 0.31, 0.2666, 0.63], ["O", 0.5126, 0.0152, 0.5935], ["Nd", 0.27, 0.5266, 0.8085], ["O", 0.8351, 0.696, 0.5945], ["Nd", 0.6585, 0.9489, 0.6833], ["Nd", 0.5892, 0.4365, 0.7839], ["O", 0.1799, 0.3218, 0.594], ["O", 0.3016, 0.5082, 0.8583], ["Nd", 0.8561, 0.3347, 0.8125], ["Nd", 0.1201, 0.3356, 0.7468], ["O", 0.8775, 0.3926, 0.6496], ["Nd", 0.7116, 0.1686, 0.7472], ["Nd", 0.5055, 0.513, 0.6943], ["N", 0.4831, 0.9341, 0.6509], ["Nd", 0.7713, 0.4124, 0.693], ["N", 0.2499, 0.4377, 0.6517], ["Nd", 0.5889, 0.4595, 0.9406], ["Nd", 0.4287, 0.6975, 0.7477], ["Nd", 0.6814, 0.0246, 0.869], ["Nd", 0.6614, 0.923, 0.9406], ["Nd", 0.9977, 0.7161, 0.8141], ["O", 0.326, 0.4804, 0.7223], ["O", 0.3272, 0.1739, 0.9627], ["O", 0.5068, 0.943, 0.7478], ["O", 0.0259, 0.0024, 0.5934], ["N", 0.5882, 0.4718, 0.8326], ["O", 0.5619, 0.2123, 0.7755], ["O", 0.1331, 0.9515, 0.9124], ["N", 0.2998, 0.6783, 0.5981], ["N", 0.5067, 0.9653, 0.9652], ["Nd", 0.4579, 0.6597, 0.6279], ["O", 0.8427, 0.7966, 0.7908], ["O", 0.6707, 0.3293, 0.595], ["Nd", 0.8558, 0.3551, 0.9366], ["O", 0.9777, 0.9645, 0.9641], ["O", 0.8948, 0.2005, 0.7789], ["O", 0.2244, 0.0356, 0.6546], ["O", 0.5218, 0.365, 0.8961], ["Nd", 0.3247, 0.729, 0.8743], ["Nd", 0.0034, 0.5942, 0.7475], ["N", 0.6776, 0.1638, 0.6981], ["N", 0.493, 0.9061, 0.9049], ["O", 0.9854, 0.538, 0.5922], ["O", 0.8373, 0.1571, 0.9633], ["N", 0.3018, 0.0817, 0.7206], ["N", 0.6585, 0.3194, 0.9615], ["O", 0.2076, 0.3075, 0.7889], ["O", 0.0104, 0.1423, 0.7124], ["Nd", 0.0955, 0.9924, 0.6987], ["O", 0.1953, 0.837, 0.9646], ["Nd", 0.7154, 0.5099, 0.6252], ["Nd", 0.9843, 0.7461, 0.9393], ["Nd", 0.362, 0.3321, 0.8618], ["N", 0.1991, 0.5914, 0.7672], ["O", 0.3315, 0.1346, 0.5945], ["O", 0.1529, 0.9328, 0.7939], ["Nd", 0.6912, 0.1621, 0.6269], ["Nd", 0.236, 0.6034, 0.9469], ["N", 0.0584, 0.5223, 0.831], ["O", 0.5179, 0.8177, 0.844], ["N", 0.0032, 0.533, 0.9637]]}, "definitions": "The barrier for holes is the channel's valence edge less the insulator's, and that for electrons is the insulator's conduction edge less the channel's. By our own rule, the glass's valence edge passes over one filled level for every 20 anions, which in oxides usually puts it 0.2 to 0.7 eV under the highest, and with nitrogen can put it further. Its conduction edge passes over up to as many empty levels that are spread over fewer than ten atoms.", "run_times": ["r²SCAN and HSE06 on the channel's crystal in our DFT code (8 atoms): 8 s on 16 vCPUs (Intel Xeon).", "melt, quench and vibrations of the glass with PET-MAD, 6 runs (92 atoms): 1,351 to 1,465 s each on 4 vCPUs (AMD EPYC).", "r²SCAN relaxation of the glass in our DFT code, 6 runs (92 atoms): 174 to 1,582 s each on 16 vCPUs (AMD EPYC, Intel Xeon).", "levels of the glass in our DFT code, once with HSE06 and twice with dielectric-dependent PBE0, 6 runs (92 atoms): 245 to 805 s each on 16 vCPUs (AMD EPYC, Intel Xeon).", "melt and quench of the insulator on the channel with PET-MAD, 10 runs (266 atoms): 757 to 1,638 s each on 16 vCPUs (AMD EPYC, Intel Xeon).", "r²SCAN relaxation of the stack in our DFT code, 10 runs (362 atoms): 244 to 1,199 s each on 16 vCPUs (AMD EPYC, Intel Xeon)."]}